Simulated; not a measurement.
{"formula": "Ti2Sn", "space_group": "Pnma", "property": "Mössbauer parameters", "of": {"nucleus": "119Sn"}, "method": {"name": "r²SCAN", "program": "dft", "known_error": "In our tests its isomer shifts missed 27 measured ones by 0.12 mm/s on average, and its splittings were typically a quarter off, and too large for tin(II)."}, "notes": ["The parameters are for atoms at rest. Velocities are for the γ ray of 23.87 keV. The splitting has the sign of eQVzz, for the excited level's tabulated quadrupole moment Q of −132 mb (Stone, IAEA, INDC(NDS)-0833, 2021).", "The hyperfine field rests on the calculated magnetic order, leaves out its orbital and dipolar parts, and isn't given as a value. At Sb in Pd₂MnSb it was 15% too large (Phys. Rev. C 13, OSTI 7362589).", "The isomer shift is against CaSnO₃ or SnO₂, from the density at the nucleus by a straight line that is fitted to the measured shifts of 27 sites. How well it ranks similar crystals hasn't been tested.", "Spin–orbit coupling is left out, which can move the gradients at and beside Sn. In our tests it moved some heavy elements' by next to nothing, and Bi's in Bi₂Se₃ by over half.", "The gradients are those of the magnetic state, whose order, uneven filling of the orbitals or slight distortion can give a site a gradient or an asymmetry that the structure's symmetry forbids.", "The remaining notes are on the crystal's structure and ground state.", "r²SCAN can give a metal moments that are too large, or that the real one lacks, and can choose the wrong order."], "caution": "The crystal's structure or ground state is in some doubt; see the notes after the results.", "structure": {"cell": {"a": 5.614, "b": 4.556, "c": 8.664}, "sites": [["Ti", "4c", 0.1256, 0.25, 0.1968], ["Ti", "4c", 0.1508, 0.25, 0.5325], ["Sn", "4c", 0.1696, 0.25, 0.8644]], "relaxed_in": "r²SCAN", "starting_structure": "a calculated one from the Alexandria database"}, "values": {"sites": {"Sn": {"isomer_shift_mm_per_s": 1.65, "quadrupole_splitting_mm_per_s": -0.69, "Vzz_1e21_V_per_m2": 8.28, "asymmetry": 0.21, "Vzz_axis": "at 54° to its shortest bond (to Ti)", "contact_hyperfine_field_T": null}}}, "ground_state": {"method": "r²SCAN", "program": "dft", "energy_above_hull_meV_per_atom": 0, "magnetic_order": "antiferromagnetic", "kind_of_order_is_decided_in_this_method": false}, "notes_on_the_results": {"notes": ["At Sn the calculation gives a contact hyperfine field of size 5.5 T.", "By Löwdin's projections, Sn's valence shell holds 1.38 s and 3.30 p electrons, of which the p orbital along the axis of Vzz holds 1.03 electrons, and the two across it 1.13 each on average. These counts move charge from anions to cations, so they compare only between sites with like neighbours, and to about 0.03 electron. In our tests an imbalance of under 0.2 electron followed the gradient poorly. In a few test crystals an s electron was worth about +3.6 mm/s of shift, and a p electron −0.4.", "The remaining notes are on the crystal's structure and ground state.", "The magnetic order is undecided, since the lowest states are too close to rank with confidence."]}, "run_times": {"this_property": ["r²SCAN single point with electric field gradients, 2 runs (12 atoms, spin-polarised): 79 s (384 k-points) and 2.3 min (800 k-points) on 16 vCPUs.", "r²SCAN single point (12 atoms, 384 k-points, spin-polarised): 88 s on 16 vCPUs (AMD EPYC).", "Together these used 82 vCPU-minutes."]}}